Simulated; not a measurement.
{"formula": "Cu2HgSiTe3S", "space_group": "Cm", "property": "doping limits", "method": {"name": "r²SCAN+rVV10 supercells of the charged native defects, at one k-point, corrected for their size, and set against HSE06's band edges", "program": "VASP 6.6.1, with our DFT code for the band edges and the permittivity, and pydefect 0.10.1 for the correction", "known_error": "Where two crystals' limits differed by 0.75 eV or more, the one with the lower value had reached the higher measured carrier density in 26 of 26 p-type pairs, mostly against three oxides, and 36 of 47 n-type ones, and in wide gaps the limits can be too hopeful by 0.7 eV or more."}, "notes": ["A limit is the Fermi level at which the first of these native defects costs nothing, and says nothing of whether a dopant dissolves or is shallow.", "The remaining notes are on the crystal's structure and ground state.", "r²SCAN+rVV10 puts Cu's and Ag's filled d levels too high, so such a compound's gap is typically 0.6 to 1.1 eV too narrow, and can close."], "structure": {"cell": {"a": 8.411, "b": 8.466, "c": 7.002, "beta": 125.91}, "sites": [["Cu", "4b", 0, 0.2233, 0], ["Hg", "2a", 0.5018, 0, 0.4775], ["Si", "2a", 0.0093, 0, 0.455], ["Te", "2a", 0.6353, 0, 0.1895], ["Te", "4b", 0.1296, 0.2261, 0.7465], ["S", "2a", 0.0992, 0, 0.2227]], "relaxed_in": "r²SCAN+rVV10", "starting_structure": "a calculated one from the Open Quantum Materials Database"}, "values": {"host_band_gap_eV": 0.79, "p_type_limit_above_valence_band_eV": -0.23, "n_type_limit_below_conduction_band_eV": 0.38, "growth_for_these_limits": "the only one that competing phases leave"}, "ground_state": {"method": "r²SCAN+rVV10", "program": "our DFT code", "energy_above_hull_meV_per_atom": 45, "magnetic_order": "none"}, "notes_on_the_results": {"notes": ["The limits are from vacancies of Cu, Hg, Si, Te and S; the vacancy of a whole SiTe₃S ion; interstitial Cu, Hg, Si, Te and S; the antisites S on Cu, S on Hg, S on Si, Te on Cu, Te on Hg, Te on Si, Cu on S, Cu on Te, Hg on S, Hg on Te, Hg on Cu, Si on Cu, Si on Hg, Cu on Hg, Cu on Si, Si on S and Si on Te. Net charges are in brackets, with any spin. With its electrons paired, each is taken at its usual charges, or, if it has none, at growing charges of both signs, up to one that is too great for it, and beyond 4 only as far as its ions' full charges lead. Unpaired electrons are tried where one of those states has a level for them. A listed state needn't be the defect's stable one anywhere in the gap, and at a high charge may include carriers that the host traps beside it. No molecular ion was calculated as an interstitial. The supercell has 48 atoms, and its images lie 11.0 Å apart. There, at one mean-value k-point, away from Γ, VASP relaxed 123 defect structures with PBEsol, and then, with r²SCAN+rVV10, each defect's best at each charge that it held. A relaxation stops, often at its first step in the second functional, once it is predicted to gain under 4 meV more in the first or 8 meV in the second, and that gain is counted. One that runs out of steps may have up to 50 meV left. The size correction (after Kumagai and Oba) uses a static permittivity of 12.1 to 16.6 by axis, from our DFT code's perturbation theory with r²SCAN. That functional gives this crystal a direct gap of only 0.38 eV, so the permittivity is a rough one, from a coarse k-mesh that avoids the points of high symmetry.", "Aligned by the mean electrostatic potential, HSE06's valence-band top lies 0.44 eV below r²SCAN+rVV10's, and its conduction-band bottom 0.13 eV above r²SCAN+rVV10's, whose gap is 0.22 eV with the supercell's settings. These values leave out spin–orbit coupling, which narrows the ground state's gap by 0.06 eV. The chemical potentials are bounded by the crystal's competing phases, calculated in our DFT code with r²SCAN+rVV10 at 0 K. Any lower form of its own formula is ignored. These energies put the crystal 45 meV per atom above its competing phases of other formulas, so it is taken as level with them, which narrows the chemical potentials' range or fixes them.", "p-type limit: −0.23 eV, counted from the valence-band top into the gap, and so inside the band. Only with the Fermi level there would Hg on Cu (+) cost nothing. By HSE06's edges that is too near the edge to tell whether p-type doping is hindered. This is with chemical potentials, counted from the elements at 0 K, of −0.05 eV for Cu, −0.19 eV for Hg, −0.26 eV for Si, −0.13 eV for Te and −1.00 eV for S, in equilibrium with solid Cu₄Si from our own calculations, solid HgTe from the Materials Project, solid SiS₂ from the Materials Project, solid Cu₅Si₂S₇ (structure by analogy) and solid Cu₃SiTe₄ from Alexandria. The limit depends on how stable solid Cu₄Si, solid Cu₅Si₂S₇ and solid Cu₃SiTe₄ really are, for which only a predicted structure was used.", "In that growth, with the Fermi level at the valence-band top, the formation energies, in the order in which the donors would pin it, are 0.23 eV for Hg on Cu (+), 0.63 eV for Hg on S (2+), 1.47 eV for Si on Cu (3+), 1.06 eV for Si on Hg (2+), 0.63 eV for interstitial Cu (+), 1.55 eV for interstitial Hg (2+), 1.73 eV for Si on Cu (2+, spin 1/2), 1.89 eV for the Te vacancy (2+), 1.98 eV for Hg on Te (2+), 4.03 eV for interstitial Si (4+), 3.04 eV for Te on Cu (3+), 1.04 eV for Hg on S (+, spin 1/2), 3.20 eV for interstitial Si (3+, spin 1/2), 2.29 eV for Te on Si (2+), 4.60 eV for the SiTe₃S vacancy (4+), 2.30 eV for Te on Hg (2+), 2.33 eV for interstitial Si (2+), 1.17 eV for Cu on S (+), 2.49 eV for the S vacancy (2+), 1.25 eV for Si on Hg (+, spin 1/2), 1.42 eV for Hg on Te (+, spin 1/2), 1.62 eV for interstitial Hg (+, spin 1/2), 1.73 eV for Cu on Te (+), 1.75 eV for Te on Hg (+, spin 1/2), 5.35 eV for S on Cu (3+), 3.60 eV for S on Si (2+), 1.92 eV for Te on Cu (+), 1.94 eV for Te on Si (+, spin 1/2), 3.17 eV for S on Si (+, spin 1/2) and 3.68 eV for S on Cu (+). Where a defect costs more at a greater charge, by these energies it never takes that charge with the Fermi level in the gap. Hg on Cu (+) has 1 S at 2.59 Å and 3 Te at 2.76 to 2.85 Å, where Cu had 1 S at 2.27 Å and 3 Te at 2.56 to 2.60 Å.", "n-type limit: 0.38 eV, counted from the conduction-band bottom into the gap. With the Fermi level there, Cu on Hg (−) costs nothing. This is in the same growth. The limit depends on how stable solid Cu₄Si, solid Cu₅Si₂S₇ and solid Cu₃SiTe₄ really are, for which only a predicted structure was used.", "In that growth, with the Fermi level at the conduction-band bottom, the formation energies, in the order in which the acceptors would pin it, are −0.38 eV for Cu on Hg (−), −0.29 eV for the Cu vacancy (−), −0.17 eV for the Hg vacancy (2−), 0.20 eV for Cu on Si (2−, spin 1/2), 0.54 eV for Cu on Si (3−), 1.22 eV for the Si vacancy (3−, spin 1/2), 1.76 eV for the Si vacancy (4−), 0.57 eV for the Hg vacancy (−, spin 1/2), 1.14 eV for the S vacancy (2−), 1.29 eV for the Te vacancy (2−), 1.41 eV for Si on S (2−), 2.15 eV for Cu on Te (3−), 1.56 eV for Si on Te (2−), 2.50 eV for Cu on S (3−), 3.73 eV for Hg on Te (4−), 2.04 eV for Hg on Te (2−), 2.12 eV for Hg on S (2−), 1.21 eV for the Te vacancy (−, spin 1/2), 2.47 eV for interstitial S (2−), 1.26 eV for Si on S (−, spin 1/2), 1.59 eV for Cu on Te (−), 1.64 eV for Cu on S (−), 1.84 eV for Hg on Te (−, spin 1/2), 1.92 eV for Hg on S (−, spin 1/2), 1.99 eV for Si on Te (−, spin 1/2) and 2.29 eV for interstitial S (−, spin 1/2). Where a defect costs more at a greater charge, by these energies it never takes that charge with the Fermi level in the gap. For interstitial Te (2−) there is only a rough estimate from PBEsol, by which it would pin the Fermi level later. Cu on Hg (−) has 1 S at 2.35 Å and 3 Te at 2.60 to 2.69 Å, where Hg had 1 S at 2.75 Å and 3 Te at 2.78 to 2.83 Å.", "The S vacancy (+), the Te vacancy (+), S on Cu (2+), S on Hg (4+), S on Hg (2+), S on Hg (3+), S on Hg (+), Te on Cu (2+), Te on Hg (4+), Te on Hg (3+), Cu on S (3+), Cu on S (2+), Cu on Te (3+), Cu on Te (2+), Hg on S (4+), Hg on S (3+), Hg on Te (4+) and Hg on Te (3+) are left out, since each doesn't hold that charge here, and takes electrons from the valence band or from distant atoms. Cu on S (2−), Hg on S (4−), Hg on S (3−) and Hg on Te (3−) are left out, since each doesn't hold that charge here, and gives electrons to the conduction band or to distant atoms. Whether a defect holds a charge was tested only in PBEsol or r²SCAN, so a state that is left out might be held with the Fermi level between r²SCAN's band edge and HSE06's. The p-type limit lies beyond r²SCAN's own band edge, so such a state could pin the Fermi level sooner. A hole or an electron in a wide orbital that is made of a band's own states is taken to move with that band's edge from r²SCAN to HSE06. The formation energies above include that change, which is 0.87 eV for the S vacancy (2+), 0.87 eV for interstitial Si (4+), 0.44 eV for interstitial Si (3+, spin 1/2), 1.74 eV for S on Cu (3+), 0.87 eV for S on Cu (+), 0.87 eV for S on Si (2+), 0.44 eV for S on Si (+, spin 1/2), 0.87 eV for Te on Cu (3+), 0.87 eV for Te on Hg (2+), 0.44 eV for Te on Hg (+, spin 1/2), 0.87 eV for Te on Si (2+), 0.44 eV for Te on Si (+, spin 1/2), 0.87 eV for Hg on Te (2+), 0.44 eV for the Hg vacancy (−, spin 1/2), 0.13 eV for Hg on S (−, spin 1/2), 0.13 eV for Hg on Te (−, spin 1/2) and 0.44 eV for Si on Te (−, spin 1/2)."]}, "run_times": {"this_property": ["Our DFT code, r²SCAN single point, 2 runs (8 atoms): 10 s (48 k-points) and 29 s (200 k-points) on 4 vCPUs (AMD EPYC).", "Our DFT code, r²SCAN single point with band energies (8 atoms, 120 k-points, bands at 172 k-points): 16 s on 16 vCPUs (AMD EPYC).", "Our DFT code, r²SCAN single point with band energies (8 atoms, 120 k-points, bands at 10 k-points): 18 s on 4 vCPUs (AMD EPYC).", "Our DFT code, HSE06 single point with band energies, 2 runs (8 atoms, 75 k-points): 2.0 min (bands at 2 k-points) and 2.6 min (bands at 5 k-points) on 16 vCPUs (AMD EPYC).", "Our DFT code, HSE06 single point (8 atoms, 75 k-points): 38 s on 16 vCPUs (AMD EPYC).", "Our DFT code, r²SCAN single point with band energies (8 atoms, 100 k-points, bands at 4 k-points): 21 s on 4 vCPUs (Intel Xeon Platinum 8488C).", "Our DFT code, r²SCAN DFPT permittivity and Born charges with their ground state (8 atoms, 45 k-points): 9.5 min on 4 vCPUs (Intel Xeon 6975P-C).", "Our DFT code, r²SCAN DFPT Γ-point phonons with their ground state (8 atoms, 45 k-points): 36 min on 4 vCPUs (AMD EPYC 9R45).", "pydefect, finite-size charge corrections, 179 runs: 2 to 4 s each on 4 vCPUs, summing to 8.6 min.", "Its runs, timed or not, include those on the perfect crystal, and any on an element, but not those behind its hull of competing phases."]}}